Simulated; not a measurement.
{"formula": "LaMg3Pd2", "space_group": "P6/mmm", "property": "plasma frequency and Fermi velocity", "method": {"name": "r²SCAN", "program": "The DFT code and BoltzTraP2 26.3.1", "known_error": "In our tests on 28 metals, its plasma frequencies missed the measured ones by 13% in the median and were mostly too high, most of all in the magnets Fe and FeSn, at 1.7 and 2.6 times the measured."}, "notes": ["BoltzTraP2 interpolated the bands from 330 irreducible k-points. The sums over the Fermi surface are at 300 K, without spin–orbit coupling. The plasma frequency is Drude's, unscreened. All electrons are taken to have one mean free path λ, which isn't calculated. Correlations that make electrons heavier are left out.", "These are the figures of the magnetic order that is given, and can change much with that order."], "caution": "The crystal's structure or ground state is in some doubt; see the notes after the results.", "structure": {"cell": {"a": 5.85, "c": 4.309}, "sites": [["La", "1a", 0, 0, 0], ["Mg", "3g", 0.5, 0, 0.5], ["Pd", "2c", "1/3", "2/3", 0]], "relaxed_in": "r²SCAN", "starting_structure": "a calculated one from the Alexandria database"}, "values": {"plasma_frequency_eV": 4.28, "rms_fermi_velocity_1e5_m_per_s": 5.43, "resistivity_times_mean_free_path_1e-16_ohm_m2": 16.0, "lowest_plasma_frequency_eV": 3.44, "highest_plasma_frequency_eV": 5.6, "resistivity_times_mean_free_path_along_best_axis_1e-16_ohm_m2": 10.6, "resistivity_times_mean_free_path_along_worst_axis_1e-16_ohm_m2": 21.6, "spin_polarisation_of_current_percent": -15}, "ground_state": {"method": "r²SCAN", "program": "dft", "energy_above_hull_meV_per_atom": 50, "magnetic_order": "ferromagnetic"}, "notes_on_the_results": {"notes": ["The plasma frequency is 3.44 eV in the ab plane and 5.60 along c, with a root mean square of 4.28.", "The resistivity times λ is 21.6 × 10⁻¹⁶ Ω m² in the ab plane and 10.6 along c, with a harmonic mean of 16.0.", "The mean plasma frequency is 2.79 eV for the majority spin and 3.25 eV for the minority spin, which add in squares. In these sums the two spins have 0.28 and 0.23 states per eV and atom, with root-mean-square velocities of 4.78 and 6.12 × 10⁵ m/s. With one relaxation time, the current's spin polarisation is 15%, in favour of the minority spin.", "The remaining notes are on the crystal's structure and ground state.", "Another structure of this formula, one from Alexandria in space group P6/mmm too but with its atoms arranged differently, lies 29 meV per atom below the crystal.", "DFT often gives a metal weak moments that the real one lacks, so this one's may not be real."]}, "run_times": {"this_property": ["r²SCAN single point with band energies (6 atoms, 972 k-points, bands at 60 k-points, spin-polarised): 46 s on 4 vCPUs (Intel Xeon).", "r²SCAN single point with band energies, 4 runs (6 atoms, 972 k-points, spin-polarised): from 15 s (bands at 128 k-points) to 30 s (bands at 320 k-points) on 16 vCPUs (Intel Xeon), summing to 94 s.", "BoltzTraP2, band interpolation and Boltzmann transport, 3 runs (6 atoms, 10 bands): from 11 s (330 irreducible k-points) to 16 s (128 irreducible k-points) on 4 vCPUs (Intel Xeon), summing to 39 s.", "Together these used 31 vCPU-minutes."]}}